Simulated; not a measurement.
{"formula": "Ag2Zn2Cl7", "space_group": "C2/m", "property": "effective masses", "method": {"name": "r²SCAN+rVV10 without spin–orbit coupling or phonons, as the bare bands' conductivity masses, averaged over each edge's carriers at 300 K", "program": "The DFT code and BoltzTraP2 26.3.1", "known_error": "We have no test on magnets or on bands as narrow as its holes', whose masses depend strongly on the functional, and whose real carriers often hop as small polarons."}, "notes": ["A carrier's mass is the harmonic mean over directions.", "The distance to the next band is the least at one k-point, among the states within 0.1 eV of the edge.", "The moments are held in their order, which a real crystal may have lost at 300 K. Another order, even of nearly the same energy, can halve or double a heavy mass.", "The remaining notes are on the crystal's structure and ground state.", "r²SCAN+rVV10 can choose the wrong magnetic order, or give one to a crystal that really has none."], "caution": "Some of these results are doubtful; see the notes after them.", "values": {"electron_mass_mₑ": 2.2, "electron_masses_by_direction_mₑ": {"along b": 0.93, "at 11° from the normal to the bc plane": 4.7, "at 11° from c": 16}, "electron_density_of_states_mass_mₑ": 3.1, "effective_density_of_conduction_states_at_300_K_per_cm3": 1.4e+20, "distance_to_the_next_conduction_band_of_its_spin_eV": 3.71, "hole_mass_mₑ": 3.9, "hole_masses_by_direction_mₑ": {"at 19° from the normal to the ab plane": 1.9, "along b": 8.1, "at 19° from a": 9.1}, "hole_density_of_states_mass_mₑ": 6.7, "effective_density_of_valence_states_at_300_K_per_cm3": 4.4e+20, "distance_to_the_next_valence_band_of_its_spin_eV": 0.0}, "structure": {"cell": {"a": 8.876, "b": 10.526, "c": 6.416, "beta": 108.5}, "sites": [["Ag", "4g", 0, 0.3057, 0], ["Zn", "4i", 0.223, 0, 0.4027], ["Cl", "2c", 0, 0, 0.5], ["Cl", "4i", 0.4151, 0, 0.7392], ["Cl", "8j", 0.2376, 0.1794, 0.224]], "relaxed_in": "r²SCAN+rVV10", "starting_structure": "a calculated one from the Alexandria database"}, "ground_state": {"method": "r²SCAN+rVV10", "program": "dft", "energy_above_hull_meV_per_atom": 94, "magnetic_order": "antiferromagnetic"}, "notes_on_the_results": {"notes": ["The gap of these bands, 0.13 eV, is well under HSE06's, 0.55, so their edges may be other states than the real ones, or have other shapes.", "The magnetic cell is twice as large as the crystal's primitive cell. That folds the bands, so the next band can be the same one, brought from another wavevector.", "The remaining notes are on the crystal's structure and ground state.", "In r²SCAN+rVV10, a gap as narrow as this crystal's is often half the real one, or less."]}, "run_times": {"this_property": ["r²SCAN+rVV10 single point with band energies, 5 runs (22 atoms, 162 k-points, spin-polarised): from 73 s (bands at 38 k-points) to 2.6 min (bands at 320 k-points) on 16 vCPUs (Intel Xeon), summing to 9.8 min.", "BoltzTraP2, band interpolation and Boltzmann transport (22 atoms, 12 bands, 519 irreducible k-points): 4 s on 4 vCPUs (Intel Xeon).", "Together these used 2.6 vCPU-hours."]}}